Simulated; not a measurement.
{"formula": "Rh2IrPt2", "space_group": "Immm", "property": "orbital make-up of the electronic states", "method": {"name": "r²SCAN, with Löwdin's projections of the states", "program": "our DFT code", "known_error": "In our tests on 61 crystals, our DFT code and VASP agreed within 0.05 eV on a centre and 1 point on a share nine times in ten, but another choice of orbitals often changes a share by 10 to 60% of itself, and typically moves a centre by 0.1 eV, or by 0.3 for an early metal's d and 0.7 for a metal's p."}, "notes": ["Our DFT code projects the states on free atoms' orbitals, made orthogonal by Löwdin's method, and our own script averages over energy, so counts and shares are approximate.", "A shell's centre is the mean energy of the middle 80% of its filled states, over all its element's atoms, and its marks are the means around their 10% and 90% points. Its count includes its share of the bonds, so a formally empty shell has one too.", "Energies are from the Fermi level, and states are counted down to −12 eV. A shell may have gaps between its marks, so its centre is a mean and needn't be a level. Weight in a distant band can pull a mark far out, and the centre too.", "Densities of states are of both spins, and are converged to about 5%, except beside narrow peaks and in dips. Those at the Fermi level are averaged over about 0.1 eV, so beside a steep edge they take in its tail.", "The rest of the states lies in shells that aren't named, such as most elements' outer s, or in no orbital, as between the atoms. Most metals' empty p shells aren't projected on, so their neighbours' counts and shares take in part of that weight.", "These states are calculated without spin–orbit coupling, which would split Ir 5d and Pt 5d."], "structure": {"cell": {"a": 2.726, "b": 3.858, "c": 13.72}, "sites": [["Rh", "4i", 0, 0, 0.4039], ["Ir", "2a", 0, 0, 0], ["Pt", "4i", 0, 0, 0.1976]], "relaxed_in": "r²SCAN", "starting_structure": "a calculated one from the Alexandria database"}, "values": {"filled_shells": {"Rh 4d": {"electrons_per_atom": 8.2, "centre_eV": -3.1, "lower_mark_eV": -6.0, "upper_mark_eV": -0.6}, "Ir 5d": {"electrons_per_atom": 7.8, "centre_eV": -3.71, "lower_mark_eV": -6.2, "upper_mark_eV": -0.8}, "Pt 5d": {"electrons_per_atom": 8.9, "centre_eV": -3.76, "lower_mark_eV": -6.3, "upper_mark_eV": -0.9}}, "states_at_the_fermi_level_per_eV_per_atom": 1.31, "mean_states_per_eV_per_atom_in_ranges_from_the_fermi_level": {"−1.5 to 0 eV": 1.14, "−0.3 to 0 eV": 1.25, "0 to 0.3 eV": 1.35, "0 to 1.5 eV": 0.88}, "shares_at_the_fermi_level_percent": {"Rh 4d": 44, "Pt 5d": 34, "Ir 5d": 18, "the rest": 5}, "states_at_the_fermi_level_per_eV_per_atom_of_its_element": {"Rh 4d": 1.44, "Ir 5d": 1.15, "Pt 5d": 1.1}}, "ground_state": {"method": "r²SCAN", "program": "our DFT code", "energy_above_hull_meV_per_atom": 18, "magnetic_order": "none"}, "notes_on_the_results": {"notes": ["Within 1.5 eV of the Fermi level the density of states, per eV and atom and averaged over about 0.1 eV, is highest (1.53) at +0.45 eV. Within 1.5 eV of the Fermi level it is lowest (0.25) at the upper end of that range."]}, "run_times": {"this_property": ["Our DFT code, r²SCAN single point with density of states (5 atoms, 13×13×13 k-mesh, 24×24×24 k-mesh for the density of states): 34 s on 16 vCPUs (AMD EPYC)."]}}